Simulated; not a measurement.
{"film": "amorphous Nb₂O₅", "guest": "Cs", "charge": "+1", "method": "Plane-wave PAW DFT in our DFT code, at Γ, in fixed periodic cells with one added atom of the guest. Many starts were proposed by a learned potential, and r²SCAN found every structure here, with a cutoff of 330 eV, coarse grids and a held total spin. Energies are single points at those structures, with a free spin and the program's search for lower electronic states, in r²SCAN, r²SCAN+rVV10 and PBEsol at 570 eV, and in HSE06 and DD-PBE0 at 510 eV. (The cutoffs are smooth, and the program's warnings quote their upper ends, 10% higher.) Another method may prefer another site, spin or path than r²SCAN's. DD-PBE0 is PBE0 with 1/ε∞ of exact exchange, here 0.21. A full shell with a wide gap was tested for a magnetic state only in r²SCAN. There is no spin–orbit coupling, and no thermal or zero-point term. A cell's highest filled and lowest empty Kohn–Sham levels are given where they lie at the guest, shifted for its images, which can put them outside the gap.", "cells": "The film is modelled by 6 periodic cells, with no surface, which were chosen from 8 for a low energy and a wide gap. First the learned potential PET-MAD-S 1.6 quenched them from the melt at a median rate of about 60 K/ps, with springs to keep hot anions from pairing. r²SCAN, in an earlier build of our DFT code, then aged each by keeping whichever of over 100 local disturbances lowered it, and r²SCAN+rVV10 relaxed it to zero stress. This record uses 2 of them.", "check_against_measurements": "This film and charge haven't been checked. In the method's main check, which it missed, singly charged ions' barriers in SiO₂ and As₂Se₃ were about a quarter too low. Six looser comparisons were from 56% too low to 31% too high, and four disputed or doubtful measurements were missed by factors of 2 to 9.", "known_errors": "Cells' barriers scatter by a median 21% of their mean. A missed chain leaves a barrier too high, and a missed site too low. Searched twice as hard from another seed, 11 barriers under 2.8 eV moved by a mean of 7% (37% at worst). Higher ones are usually too high: 11 moved by a mean of 12% (39% at worst), mostly downwards. The RPA, at r²SCAN's structures, differed from 113 full shells' barriers by a mean of 4%, and VASP's r²SCAN from 14 barriers by 1%. In cells four times as large, 9 barriers at charge +1 moved by a mean of 1.4%, and 3 other saddles weren't found again. Real films have rarer and deeper traps, and other defects, than a few small cells do.", "film_alone": {"atoms_in_a_cell": {"Nb": 30, "O": 75}, "density_g_per_cm3": 4.68, "r²SCAN_permittivity_at_Γ_as_a_median_of_three_cells": {"static": 28.26, "optical": 4.8}, "gap_at_Γ_eV": {"r²SCAN": 3.12, "r²SCAN+rVV10": 3.12, "PBEsol": 2.72, "HSE06": 4.12, "DD-PBE0": 4.53}}, "definitions": "A cell's barrier is the highest top on the lowest chain of hops found that takes the guest from its lowest site to a site at least 10 Å away, and counts from the lowest site. The search, in r²SCAN, pulled the guest from the low sites in many directions, ran elastic bands between some of them, converged the saddles that mattered, and relaxed to both sides of each. The other methods were run only at the first site and r²SCAN's one or two highest tops, so they can miss their own highest. It's that atom's own barrier, with no field and no other defect. The charge is the whole cell's, and the barrier has no correction for its images. The film's strain energy is that of its atoms as they stand, with the guest taken away, over the untouched film. Its lasting change compares the last site with the first, each emptied and relaxed. Two of the film's atoms count as bonded up to 0.33 Å over their covalent radii's sum, unless both are Si, Ge, B or P and they share two or more N, O or C neighbours. A bond is listed as broken or made only if their distance also changes by over 0.5 Å, and a metal's contacts with metals, Si or Ge aren't listed.", "this_charge's_mean_energy_over_the_stablest_at_mid-gap_eV": {"r²SCAN": 0.0, "HSE06": 0.0}, "methods_spread_percent_of_r²SCAN's": 11, "methods_agree_on_the_cells'_order": true, "rates": {"about": "log₁₀ of the rate a second of such a move, from each method's mean barrier, with an assumed prefactor of 10¹³ a second, no field, and the film and the charge unchanged. An error of 0.2 eV is 1.5 powers of ten at 400 °C.", "100 °C": {"r²SCAN": -34.8, "r²SCAN+rVV10": -35.2, "PBEsol": -30.4, "HSE06": -30.1, "DD-PBE0": -30.5, "r²SCAN's_slowest_and_fastest_cells": [-42.9, -26.7]}, "400 °C": {"r²SCAN": -13.5, "r²SCAN+rVV10": -13.7, "PBEsol": -11.0, "HSE06": -10.9, "DD-PBE0": -11.1, "r²SCAN's_slowest_and_fastest_cells": [-18.0, -9.0]}}, "by_cell": {"cell 1": {"search": "7 paths that a learned potential proposed, 174 pulls and 6 bands met 85 sites and 36 converged saddles, in 10,373 force calls, of which the last 5,115 gained little or nothing.", "r²SCAN": {"lowest_site": {"film's_bonds_changed": {"broken": {"Nb–O": 2}, "made": {"Nb–O": 2}}, "neighbours_Å": "O 2.84, O 2.85, O 2.95, O 2.96, O 3.00, O 3.15, O 3.24, O 3.28, O 3.29, O 3.47, O 3.48", "guest's_Bader_charge_e": 0.89, "cell's_moment_μB": 0, "film's_strain_energy_eV": 0.42, "atoms_within_3.6_Å_of_the_guest_xyz": "O -1.61 0.69 2.23; O 2.16 1.86 -0.06; O 1.25 -2.66 -0.29; O -1.75 1.52 -1.84; O -2.95 -0.43 0.35; O 2.81 -0.50 -1.35; O -1.51 -2.85 0.26; O -0.27 -2.14 2.47; O -0.16 3.26 -0.45; O 0.68 0.38 3.38; O 0.78 1.79 -2.87; Nb 1.39 2.98 -1.41"}, "highest_top": {"distance_from_the_lowest_site_Å": 5.7, "film's_bonds_changed_since_then": {"broken": {"Nb–O": 4}, "made": {"Nb–O": 3}}, "neighbours_Å": "O 2.60, O 2.70, O 2.72, O 2.73, O 2.91, O 2.91, O 2.98, Nb 3.17, O 3.19, O 3.27, O 3.29, O 3.38", "guest's_Bader_charge_e": 0.87, "cell's_moment_μB": 0, "film's_strain_energy_eV": 3.5, "atoms_within_3.6_Å_of_the_guest_xyz": "O 1.58 -1.71 1.15; O 0.56 2.08 1.63; O -2.21 -1.41 0.71; O 1.62 -1.55 -1.57; O -2.63 1.19 -0.40; O 1.20 1.26 -2.33; O -0.45 2.87 -0.69; Nb -1.73 2.57 0.67; O -0.29 -0.70 -3.10; O -1.71 -2.24 -1.65; O 3.04 1.13 0.55; O -2.45 1.05 2.07; Nb -0.06 -2.64 -2.18; Nb -3.44 -0.24 0.54"}, "hops": [{"top_eV": 3.28, "neighbours_at_the_top_Å": "O 2.64, O 2.80, O 2.82, O 2.84, O 2.86, O 2.91, O 2.91, O 2.96, O 3.11, O 3.22, O 3.45", "next_site_eV": 2.53, "guest_moves_Å": 4.7, "film's_largest_move_Å": 1.1, "lesser_sites_passed": 3}, {"top_eV": 3.13, "next_site_eV": 2.66, "guest_moves_Å": 3.3, "film's_largest_move_Å": 1.1, "lesser_sites_passed": 5}, {"top_eV": 4.14, "neighbours_at_the_top_Å": "O 2.60, O 2.70, O 2.72, O 2.73, O 2.91, O 2.91, O 2.98, Nb 3.17, O 3.19, O 3.27, O 3.29, O 3.38", "next_site_eV": 2.53, "guest_moves_Å": 0.9, "film's_largest_move_Å": 3.4, "lesser_sites_passed": 3}, {"top_eV": 3.26, "neighbours_at_the_top_Å": "O 2.61, O 2.81, O 2.81, O 2.84, O 2.95, O 3.12, O 3.21, O 3.24", "next_site_eV": 2.68, "neighbours_there_Å": "O 2.70, O 2.87, O 2.92, O 2.99, O 3.03, O 3.04, O 3.14, O 3.30, O 3.38, O 3.51, O 3.69", "guest_moves_Å": 0.4, "film's_largest_move_Å": 1.7}, {"top_eV": 3.45, "neighbours_at_the_top_Å": "O 2.69, O 2.80, O 2.81, O 2.88, O 2.88, O 2.98, O 3.04, O 3.08, O 3.21, O 3.45", "next_site_eV": 2.65, "neighbours_there_Å": "O 2.65, O 2.82, O 2.83, O 2.86, O 2.87, O 2.89, O 2.95, O 3.06, Nb 3.11, O 3.18", "guest_moves_Å": 2.1, "film's_largest_move_Å": 1.9, "lesser_sites_passed": 1}, {"top_eV": 2.97, "neighbours_at_the_top_Å": "O 2.60, O 2.69, O 2.75, O 2.78, O 2.83, O 3.04, O 3.29", "next_site_eV": 1.55, "neighbours_there_Å": "O 2.84, O 2.87, O 2.91, O 2.96, O 2.96, O 3.00, O 3.12, O 3.19, O 3.35, O 3.46, O 3.54, O 3.64", "guest_moves_Å": 3.4, "film's_largest_move_Å": 0.4}], "film's_bonds_changed_at_the_end": {"broken": {"Nb–O": 8}, "made": {"Nb–O": 9}}, "lasting_change_in_the_film_eV": 1.57}}, "cell 2": {"search": "4 paths that a learned potential proposed, 281 pulls and 13 bands met 108 sites and 31 converged saddles, in 14,661 force calls, of which the last 4,999 gained little or nothing.", "r²SCAN": {"lowest_site": {"film's_bonds_changed": {"broken": {"Nb–O": 6}, "made": {"Nb–O": 11}}, "neighbours_Å": "O 2.75, O 2.97, O 3.01, O 3.02, O 3.03, O 3.07, O 3.28, O 3.58", "guest's_Bader_charge_e": 0.9, "cell's_moment_μB": 0, "film's_strain_energy_eV": 0.53, "atoms_within_3.6_Å_of_the_guest_xyz": "O -1.20 2.25 1.02; O 1.82 -2.35 0.07; O -2.61 -0.50 1.41; O -2.49 -0.72 -1.54; O 2.98 0.19 -0.51; O 1.70 2.43 -0.79; O -0.36 0.88 3.13; Nb 2.73 -1.74 -1.36; O 2.25 -0.31 -2.75; O -0.58 -0.80 -3.44"}, "highest_top": {"distance_from_the_lowest_site_Å": 8.8, "film's_bonds_changed_since_then": {"broken": {"Nb–O": 14}, "made": {"Nb–O": 10}}, "guest's_Bader_charge_e": 0.88, "cell's_moment_μB": 0, "film's_strain_energy_eV": 2.16, "atoms_within_3.6_Å_of_the_guest_xyz": "O 1.53 1.06 1.78; O -2.54 -0.75 0.52; O 0.37 -1.24 -2.40; O 1.36 -1.47 2.04; O -1.67 0.51 -2.36; O 1.61 2.32 -1.01; Nb -1.56 -1.43 -2.23; O -1.29 -2.85 -0.93; O -0.01 3.21 0.80; O -2.26 1.79 1.76; Nb 1.94 2.73 0.98; Nb 1.09 -0.01 3.33"}, "hops": [{"top_eV": 1.07, "neighbours_at_the_top_Å": "O 2.82, O 2.88, O 2.95, O 2.96, O 3.07, O 3.09, O 3.29, O 3.36, O 3.48, O 3.63, O 3.67", "next_site_eV": 0.33, "neighbours_there_Å": "O 2.83, O 2.96, O 2.98, O 2.99, O 2.99, O 3.17, O 3.29, O 3.39, O 3.46, O 3.48, O 3.51, O 3.60", "guest_moves_Å": 0.5, "film's_largest_move_Å": 1.5, "lesser_sites_passed": 5}, {"top_eV": 2.79, "neighbours_at_the_top_Å": "O 2.67, O 2.72, O 2.87, O 2.98, O 2.99, O 3.02, O 3.08, O 3.10, O 3.13, O 3.14, O 3.25", "next_site_eV": 1.37, "guest_moves_Å": 3.3, "film's_largest_move_Å": 2.2, "lesser_sites_passed": 1}, {"top_eV": 2.77, "neighbours_at_the_top_Å": "O 2.66, O 2.73, O 2.77, O 2.81, O 2.97, O 3.00, O 3.02, O 3.34", "next_site_eV": 2.43, "neighbours_there_Å": "O 2.73, O 2.73, O 2.74, O 2.78, O 2.84, O 2.87, O 3.20, O 3.27, O 3.28", "guest_moves_Å": 2.7, "film's_largest_move_Å": 0.9}, {"top_eV": 2.89, "neighbours_at_the_top_Å": "O 2.64, O 2.75, O 2.83, O 2.87, O 2.91, Nb 2.97, O 3.00, O 3.03, O 3.26", "next_site_eV": 0.56, "guest_moves_Å": 5.0, "film's_largest_move_Å": 1.0}, {"top_eV": 1.07, "neighbours_at_the_top_Å": "O 2.75, O 2.83, O 2.87, O 2.91, O 2.95, O 3.01, O 3.26, O 3.27, O 3.27, O 3.28, O 3.59", "next_site_eV": 0.05, "neighbours_there_Å": "O 2.69, O 2.82, O 2.85, O 2.85, O 3.04, O 3.13, O 3.16, O 3.23, O 3.26, O 3.32, O 3.48", "guest_moves_Å": 0.1, "film's_largest_move_Å": 2.7, "lesser_sites_passed": 1}, {"next_site_eV": 1.96, "neighbours_there_Å": "O 2.62, O 2.70, O 2.71, O 2.82, O 2.86, O 2.92, O 3.00, O 3.20, O 3.38, O 3.45", "guest_moves_Å": 7.0, "film's_largest_move_Å": 1.5, "lesser_sites_passed": 4}], "film's_bonds_changed_at_the_end": {"broken": {"Nb–O": 18}, "made": {"Nb–O": 12}}, "lasting_change_in_the_film_eV": -0.38}}}, "doubts": ["Some of these results are doubtful; see the notes after them."], "notes_on_the_results": {"doubts": ["In cell 1 the guest leaves the film damaged, so a lower way probably exists, which may be a collective one."]}, "run_times": ["further relaxations at one charge, in r²SCAN at the searches' cutoff, in our DFT code, 2 runs (106 atoms): 63 to 95 s each on one H100.", "a stretch of the search for hops, in r²SCAN at the searches' cutoff, in our DFT code, 4 runs (106 atoms): 287 to 997 s each on one H100.", "searches for saddles and their ends with a learned potential, and not DFT, 4 runs (106 atoms): 617 to 841 s each on one shared H100.", "saddles from proposed paths, in r²SCAN at the searches' cutoff, in our DFT code, 2 runs (106 atoms): 70 to 218 s each on one H100.", "single points in r²SCAN, with the search for lower states, in our DFT code, 8 runs (105 to 106 atoms): 185 to 690 s each on 8 vCPUs (AMD EPYC 9755).", "single points in r²SCAN, then r²SCAN+rVV10, then PBEsol, with the search for lower states, in our DFT code, 5 runs (106 atoms): 143 to 295 s each on 8 vCPUs (AMD EPYC 9755).", "single points in HSE06, then DD-PBE0, with the search for lower states, in our DFT code, 5 runs (106 atoms): 15 to 20 s each on one H100.", "relaxations of the film with the guest taken out, in r²SCAN at the searches' cutoff, in our DFT code, 2 runs (105 atoms): 233 to 309 s each on 4 vCPUs (AMD EPYC 9755)."]}